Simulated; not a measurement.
{"formula": "V2I3Br", "space_group": "C2/m", "property": "orbital make-up of the electronic states", "method": {"name": "r²SCAN+U+rVV10 (U = 1 eV on V), with Löwdin's projections of the states", "program": "our DFT code", "known_error": "In our tests on eleven compounds of Cr to Ni, VASP's U, which acts on other orbitals than our DFT code's, gave the d states 1 to 9 points more of the valence edge, in one made the lowest empty state another band's, and moved the d states' centre up by up to 0.4 eV and the anion's p down by up to 0.6 in the five where those were compared, while another choice of orbitals often changes a share by 10 to 60% of itself."}, "notes": ["Our DFT code projects the states on free atoms' orbitals, made orthogonal by Löwdin's method, and our own script averages over energy, so counts and shares are approximate.", "A shell's centre is the mean energy of the middle 80% of its filled states, over all its element's atoms, and its marks are the means around their 10% and 90% points. Its count includes its share of the bonds, so a formally empty shell has one too.", "Energies are from the valence-band top, and states are counted down to −17 eV. A shell may have gaps between its marks, so its centre is a mean and needn't be a level. Weight in a distant band can pull a mark far out, and the centre too.", "The U lowers the filled states of the shell that it acts on and raises the empty ones, so these figures depend on its size.", "The shares of the highest filled and the lowest empty state are means over any states that are degenerate with them. Those within 0.3 eV can differ, since a flatter band nearby can outweigh that state.", "The rest of the states lies in shells that aren't named, such as most elements' outer s, or in no orbital, as between the atoms. Most metals' empty p shells aren't projected on, so their neighbours' counts and shares take in part of that weight.", "These states are calculated without spin–orbit coupling, which would split Br 4p and I 5p.", "The remaining notes are on the crystal's structure and ground state.", "In our tests on five chlorides and bromides, the gap in r²SCAN with a U was up to 1.5 eV too narrow.", "r²SCAN+U+rVV10 can choose the wrong magnetic order, or give one to a crystal that really has none."], "caution": "The crystal's structure or ground state is in some doubt; see the notes after the results.", "values": {"filled_shells": {"V 3d": {"electrons_per_atom": 3.7, "centre_eV": -0.84, "lower_mark_eV": -3.2, "upper_mark_eV": -0.2}, "I 5p": {"electrons_per_atom": 5.4, "centre_eV": -2.53, "lower_mark_eV": -4.1, "upper_mark_eV": -1.3}, "Br 4p": {"electrons_per_atom": 5.5, "centre_eV": -3.29, "lower_mark_eV": -4.4, "upper_mark_eV": -1.8}}, "shares_within_0.3_eV_of_the_valence_band_top_percent": {"V 3d": 82, "I 5p": 14, "Br 4p": 3, "the rest": 1}, "shares_within_0.3_eV_of_the_conduction_band_bottom_percent": {"V 3d": 79, "I 5p": 12, "Br 4p": 3, "the rest": 6}, "shares_of_the_highest_filled_state_percent": {"V 3d": 74, "I 5p": 22, "Br 4p": 4, "the rest": 1}, "shares_of_the_lowest_empty_state_percent": {"V 3d": 80, "I 5p": 11, "Br 4p": 2, "the rest": 7}}, "structure": {"cell": {"a": 17.616, "b": 4.032, "c": 13.751, "beta": 129.77}, "sites": [["V", "4i", 0.2484, 0, 0.1286], ["V", "4i", 0.2528, 0, 0.6287], ["I", "4i", 0.1228, 0, 0.1903], ["I", "4i", 0.3719, 0, 0.5523], ["I", "4i", 0.3697, 0, 0.0595], ["Br", "4i", 0.1472, 0, 0.7064]], "relaxed_in": "r²SCAN+U+rVV10 (U = 1 eV on V)", "starting_structure": "a guess, made by putting other elements into another crystal's structure, and relaxing or resizing it with learned potentials"}, "ground_state": {"method": "r²SCAN+U+rVV10", "program": "our DFT code", "energy_above_hull_meV_per_atom": 12, "magnetic_order": "antiferromagnetic", "kind_of_order_is_decided_in_this_method": false}, "notes_on_the_results": {"notes": ["The remaining notes are on the crystal's structure and ground state.", "The magnetic order is undecided, since the lowest states are too close to rank with confidence."]}, "run_times": {"this_property": ["Our DFT code, r²SCAN+U+rVV10 single point with density of states (24 atoms, 147 k-points, 588-point k-mesh for the density of states, spin-polarised): 3.7 min on 16 vCPUs (AMD EPYC)."]}}